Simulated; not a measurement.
{"formula": "Ca5Pt2Au2", "space_group": "Cmce", "property": "relaxed structure and formation energy", "method": {"name": "r²SCAN", "program": "our DFT code", "known_error": "On alloys and other crystals with few anions or none in our tests, it missed measured formation enthalpies by 0.05 eV per atom and volumes by 1.5% on average. Its competing phases and elements may have used any of our builds. Put on one zero, their energies agreed within 0.13 meV per atom in nine of ten, but about one magnetic run in fifty ended in another state."}, "notes": ["A learned potential took the relaxation's first steps, and DFT finished it. No distortion of lower symmetry was looked for, except any that an order of spins or orbitals brings, so the crystal may be unstable against one.", "The values with spin–orbit coupling rest on a further run, with no atom moved. All the others leave it out. In our tests on six compounds, our DFT code and VASP differed by 0.01 eV per atom on average in the coupling's effect on the formation energy.", "The hull is built from a list of measured and predicted phases of these elements, in the same method. Most of those were relaxed by a learned potential and then loosely by DFT, which in a few left the potential's cell as it was.", "In our tests the cohesive energies of 22 transition metals missed by 0.4 eV per atom on average, and a compound carries its elements' errors in proportion.", "The states at the Fermi level are averaged over about 0.1 eV.", "A label such as Ca1 counts that element's sites, in the structure's order.", "The formation energy is relative to fcc Ca, fcc Pt and fcc Au.", "Our list of phases has no other structure of this formula, so none was compared."], "structure": {"cell": {"a": 15.164, "b": 7.698, "c": 7.736}, "sites": [["Ca", "4a", 0, 0, 0], ["Ca", "16g", 0.1315, 0.1712, 0.3322], ["Pt", "8f", 0, 0.1257, 0.6262], ["Au", "8d", 0.2049, 0, 0]], "relaxed_in": "r²SCAN", "before_relaxation": {"source": "a calculated one from the Alexandria database", "space_group": "Cmce", "cell": {"a": 15.293, "b": 7.753, "c": 7.784}, "sites": [["Ca", "4a", 0, 0, 0], ["Ca", "16g", 0.1309, 0.1707, 0.3326], ["Pt", "8f", 0, 0.1264, 0.6268], ["Au", "8d", 0.2046, 0, 0]]}}, "values": {"formation_energy_eV_per_atom": -0.868, "energy_above_hull_meV_per_atom": 18, "cohesive_energy_eV_per_atom": 4.05, "band_gap_eV": 0.0, "states_at_fermi_level_per_eV_per_atom": 0.47, "unenhanced_sommerfeld_coefficient_mJ_per_K2_per_mol_of_atoms": 1.11, "density_g_per_cm3": 7.24, "volume_Å3_per_atom": 25.08, "magnetic_order": "none", "formation_energy_with_spin_orbit_eV_per_atom": -0.84, "band_gap_with_spin_orbit_eV": 0.0, "states_at_fermi_level_with_spin_orbit_per_eV_per_atom": 0.47, "dimensions_of_bonding": 3, "is_polar": false, "nearest_neighbours_Å": {"Pt–Pt": 2.75, "Ca–Pt": 2.99, "Ca–Au": 3.05}, "neighbours": {"Ca1": "4 Pt (2 at 3.04 and 2 at 3.05 Å), 2 Au at 3.11 Å and 8 Ca (4 at 3.47 and 4 at 3.51 Å)", "Ca2": "3 Pt (1 at 2.99, 1 at 3.04 and 1 at 3.05 Å), 3 Au (1 at 3.05 and 2 at 3.10 Å) and 4 Ca at 3.47 to 3.81 Å", "Pt": "1 Pt at 2.75 Å and 8 Ca (2 at 2.99, 3 at 3.04 and 3 at 3.05 Å)", "Au": "7 Ca (2 at 3.05, 4 at 3.10 and 1 at 3.11 Å)"}, "lowest_mixture_of_other_formulas": [{"formula": "Ca3Pt2", "space_group": "R-3", "share_of_atoms": 0.556, "formation_energy_eV_per_atom": -0.911, "structure_is_from": "the Materials Project"}, {"formula": "CaAu", "space_group": "P2_1/m", "share_of_atoms": 0.444, "formation_energy_eV_per_atom": -0.853, "structure_is_by_analogy": true}], "energy_above_that_mixture_meV_per_atom": 18}, "notes_on_the_results": {"notes": ["The relaxed crystal is itself among the listed phases, one from Alexandria.", "No lower state came from starting with parallel spins."]}, "run_times": {"relaxation_and_ground_state": ["The learned potential PET-MAD, first guess at the structure, which DFT may not use (18 atoms): 12 s on 4 vCPUs (AMD EPYC).", "Our DFT code, r²SCAN single point, 2 runs (18 atoms): 28 s (90 k-points, light settings) and 30 s (3×3×3 k-mesh, spin-polarised) on 4 vCPUs (AMD EPYC).", "Our DFT code, r²SCAN single point, 3 runs (18 atoms): from 14 s to 16 s (both of those: 90 k-points, spin-polarised, light settings) on 16 vCPUs, summing to 46 s.", "Our DFT code, r²SCAN relaxation (18 atoms, 90 k-points, 4 steps): 15 s on 16 vCPUs (AMD EPYC).", "Our DFT code, r²SCAN single point with band energies (18 atoms, 96 k-points, bands at 122 k-points): 20 s on 16 vCPUs (AMD EPYC).", "Our DFT code, r²SCAN single point with density of states (18 atoms, 48 k-points, 384-point k-mesh for the density of states): 22 s on 16 vCPUs (AMD EPYC).", "Our DFT code, r²SCAN+SOC single point with density of states (18 atoms, 48 k-points, 384-point k-mesh for the density of states): 70 s on 16 vCPUs (AMD EPYC).", "Together these used 51 vCPU-minutes."]}}